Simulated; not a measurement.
{"formula": "CaLaCuGaO5", "space_group": "Cm", "property": "band gap and magnetic moments under pressure", "method": {"name": "r²SCAN, from cells of slightly less and more volume with the shape and atoms relaxed, at 0 K", "program": "dft", "known_error": "In our tests of r²SCAN on nine mostly stiff crystals without moments, the gap's dE/d ln V was on average 1.0 eV from the measured one and its dE/dP 7 meV per GPa, though a soft crystal's error per GPa can be many times that, and those tests say nothing of a magnet's slopes."}, "notes": ["The remaining notes are on the crystal's structure and ground state.", "r²SCAN can choose the wrong magnetic order, or give one to a crystal that really has none."], "caution": "Some of these results are doubtful; see the notes after them.", "values": {"gap_slope_with_pressure_meV_per_GPa": 2.8, "gap_slope_with_log_volume_eV": -0.35, "least_direct_gap_slope_with_log_volume_eV": -0.7, "log_moment_slope_with_log_volume": 0.31, "hydrostatic_bulk_modulus_GPa": 128}, "structure": {"cell": {"a": 7.627, "b": 16.072, "c": 5.289, "beta": 133.7}, "sites": [["Ca", "4b", 0, 0.1413, 0], ["La", "4b", 0.0449, 0.3537, 0.0379], ["Cu", "4b", 0.0254, 0.2492, 0.5169], ["Ga", "2a", 0.0867, 0, 0.6145], ["Ga", "2a", 0.4596, 0, 0.4814], ["O", "2a", 0.1454, 0, 0.0259], ["O", "2a", 0.4052, 0, 0.7862], ["O", "4b", 0.0979, 0.4003, 0.5488], ["O", "4b", 0.2706, 0.241, 0.0155], ["O", "4b", 0.2765, 0.2416, 0.5179], ["O", "4b", 0.4607, 0.4001, 0.4014]], "relaxed_in": "r²SCAN", "starting_structure": "a calculated one from the Alexandria database"}, "ground_state": {"method": "r²SCAN", "program": "dft", "energy_above_hull_meV_per_atom": 42, "band_gap_eV": 0.77, "magnetic_order": "antiferromagnetic"}, "notes_on_the_results": {"notes": ["With 2% less and more volume (steps of 0.02 in ln V), and the shape and atoms relaxed, in the same magnetic order, the pressure changes by +2.69 and −2.42 GPa, which is a bulk modulus of 128 GPa. Each 1% of volume changes a by 0.37%, b by 0.27% and c by 0.37%, and the angles too.", "The r²SCAN gap changes by +5 meV when squeezed and by −9 meV when stretched, so dE/d ln V is −0.35 eV and dE/dP is 2.8 meV per GPa. The two sides differ, so that slope is rough.", "The least direct gap changes by +13 meV when squeezed and by −15 meV when stretched, so its dE/d ln V is −0.70 eV and its dE/dP is 5.5 meV per GPa.", "The integral of the spin density's size, which is 0.08 μB per atom, changes by −0.67% when squeezed and by +0.59% when stretched, so d ln m/d ln V is 0.31.", "Its elastic constants didn't settle whether the structure is mechanically stable, and these results are for it with its symmetry kept.", "A slope of under 1 eV in the volume is within the method's error, so even its sign is unsure.", "The remaining notes are on the crystal's structure and ground state.", "Without a U, the gap in r²SCAN of a compound with moments on an open d shell can be several times too narrow."]}, "run_times": {"this_property": ["r²SCAN relaxation in a fixed cell, 7 runs (18 atoms, 189 k-points, spin-polarised): from 93 s (4 steps) to 3.0 min (5 steps) on 16 vCPUs, summing to 15 min.", "r²SCAN single point with band energies, 3 runs (18 atoms, 189 k-points, spin-polarised): from 52 s (bands at 45 k-points) to 59 s (bands at 99 k-points) on 16 vCPUs (AMD EPYC), summing to 2.8 min.", "Together these used 4.8 vCPU-hours."]}}